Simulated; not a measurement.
{"material": "amorphous SiO₂/largely crystalline HfO₂ with an oxide layer of 50% Bi and 50% Sn, at 3.6×10¹⁴ cations/cm²", "family": "thinner and thicker dipole layers between amorphous silica and largely crystalline hafnia", "design": {"dopant": "Bi", "codopant": "Sn", "share": 50, "cations": 4}, "added_cations_1e14_per_cm2": {"Bi": 1.81, "Sn": 1.81}, "method": "Learned potentials made this structure. NEP89 quenched the two films, and PET-MAD relaxed them, and then, with every mass set to 25 u, melted the middle of the stack at 5000 K, held it at 3200 K for 4.5 ps, cooled it to 1400 K in 9 ps and then to 100 K, and relaxed it. r²SCAN at 500 eV (PAW, Γ point, dipole correction) then relaxed it for up to 12 steps, towards 0.12 eV/Å. Atoms tagged 0 stayed where the potentials put them, and those tagged 2 moved as one body. The undoped stacks' and crystalline oxides' values were calculated beforehand in the DFT code, with the same PAW files. A threshold shift is the vacuum step of a blank, which is the same stack with a layer of HfO₂, less this stack's. The blank's layer has as many cations as this one. What HSE06 adds to the blank is taken from a blank with eight. No cell was tested for whether bonds still join the silica to the hafnia.", "check_against_measurements": "At this dose the method failed its check. With La, Al and Y, mean shifts from the blank were 0.165 V off, where predicting no shift gives 0.166, though the three came out in the measured order. From the stack with no layer, which wasn't the check's zero, they were 0.05 V off. The measured values were interpolated or scaled from other doses, and the other elements and quantities are unchecked at this one. No measured shift was compared for Bi. No measured shift was compared for Sn.", "limits": "There is no silicon channel, gate metal or fixed charge, and the layer was put at the interface by hand. The potentials have no explicit long-range electrostatics. PET-MAD's energies favour large dipoles more than r²SCAN's do, so it probably exaggerates differences between layers. The slab's free faces can set its gap. The melt's height is fixed by an assumed volume for each oxide, which the added thickness mostly repeats.", "note": "This is one small glass. Its step scatters from glass to glass by 0.6 to 1.2 V, depending on the layer, so only the mean of many is a prediction. A state's shares are as the DFT code divides it among the atoms, and another division would give other shares.", "zero_of_the_shifts": "The blank only adds HfO₂ to HfO₂, which should shift nothing, yet its vacuum step lies 0.21 ± 0.05 V from that of the stack with no layer, for an unknown cause. So the zero of these shifts is unsure by about that much, and those from the blank were mostly more negative than the measured ones. This layer's mean shift is negative from the blank and positive from the stack with no layer, so the calculation doesn't show which way it moves a threshold.", "threshold_shift_of_all_cells_V": {"mean": -0.192, "standard_error": 0.061, "cells": 123, "mean_from_the_stack_with_no_layer": 0.01}, "r2SCAN": {"vacuum_step_hafnia_less_silica_eV": -1.505, "slab_gap_eV": 2.791, "highest_filled_state_shares": {"Si": 0.02, "O": 0.82, "Hf": 0.02, "Sn": 0.01, "Bi": 0.14}, "lowest_empty_state_shares": {"Si": 0.07, "O": 0.53, "Hf": 0.01, "Sn": 0.37, "Bi": 0.03}, "threshold_shift_V": 0.323, "largest_force_left_eV_per_angstrom": 0.071, "dopants": {"Bi": {"effective_coordination_number": 3.12, "oxygen_bond_angstrom": 2.15, "share_of_its_oxygens_on_Si": 0.33, "share_of_its_oxygens_on_Hf": 0.5}, "Sn": {"effective_coordination_number": 4.28, "oxygen_bond_angstrom": 2.018, "share_of_its_oxygens_on_Si": 0.89, "share_of_its_oxygens_on_Hf": 0.11}}, "Si_O_Si_bridges": 41, "oxygens_on_one_Si": 14, "O_O_bonds": 0}, "structure_from_the_learned_potentials": {"cell_angstrom": [10.5, 10.5, 28.0], "elements": "Si Si O O O Si O Si Si O O Si O O Si O O O O O O Si O O Si Si Si Si O O O Si O O O O Si O Si O O O O O Si O O O Si O O Si O Si O O Si O O O Si O Si O O O O O Si O Si O O O O Hf O Hf O Hf O O Hf O Hf Hf O O Hf O O O Hf O Hf O Hf O O O Hf O Hf O Hf Hf O Hf O O O O O O O O O O O O Hf O O O O Hf Hf O O Hf O O O Hf Hf Hf O Hf O O Hf O O O Sn Sn O O O O Bi O O O Bi", "tags": "01101100010001111011011010111101100111011111110010010011101000001100010021211111222212222112121221111122111221211121212122121212122221222111221111111111111", "positions_angstrom": [[5.265, 9.789, 6.184], [7.493, 5.817, 9.254], [0.345, 2.436, 18.507], [4.364, 3.748, 6.589], [8.556, 5.24, 10.357], [3.657, 3.014, 14.331], [2.082, 4.79, 7.24], [4.171, 7.804, 8.198], [0.012, 1.104, 6.911], [4.927, 9.914, 11.257], [4.382, 6.175, 7.917], [0.307, 8.926, 5.92], [2.952, 1.602, 7.394], [8.62, 0.221, 10.42], [8.845, 9.22, 11.009], [6.769, 0.815, 14.583], [6.984, 3.239, 13.428], [5.263, 8.869, 7.562], [9.61, 2.728, 10.576], [10.085, 9.285, 12.05], [6.665, 4.502, 8.71], [2.798, 6.649, 12.262], [1.789, 2.916, 9.153], [0.81, 10.486, 6.023], [1.152, 9.058, 12.405], [8.231, 9.89, 6.157], [8.593, 5.676, 15.355], [6.193, 4.528, 13.897], [3.887, 1.484, 14.711], [2.162, 9.757, 11.36], [0.596, 0.721, 8.409], [7.765, 1.957, 14.035], [0.725, 2.312, 13.321], [3.448, 6.298, 5.548], [4.139, 8.991, 5.258], [7.535, 8.66, 11.798], [3.501, 9.787, 10.511], [5.415, 5.182, 12.625], [2.056, 1.378, 8.727], [3.226, 5.532, 11.167], [9.261, 8.265, 9.756], [2.408, 5.7, 13.576], [6.375, 6.817, 9.942], [4.952, 3.958, 14.837], [9.918, 4.313, 10.324], [7.108, 2.374, 10.474], [1.498, 8.148, 5.129], [10.365, 4.466, 8.716], [8.462, 1.702, 11.049], [6.758, 9.815, 5.498], [2.825, 8.132, 7.339], [6.103, 3.248, 9.581], [8.307, 6.558, 8.009], [2.994, 7.885, 5.732], [3.861, 8.284, 9.74], [3.136, 0.503, 9.543], [4.245, 4.411, 11.755], [8.932, 0.849, 6.548], [4.146, 7.559, 12.534], [9.318, 9.075, 5.23], [3.603, 5.219, 6.809], [0.397, 2.699, 6.801], [4.455, 2.186, 7.196], [5.073, 0.924, 6.359], [4.918, 3.727, 10.531], [0.399, 4.772, 11.538], [5.297, 2.321, 8.595], [10.45, 8.149, 7.338], [1.056, 3.74, 7.91], [1.459, 7.488, 12.071], [9.045, 8.014, 8.168], [8.076, 9.159, 7.59], [2.078, 5.673, 22.812], [3.622, 9.938, 17.022], [9.074, 5.673, 22.808], [9.211, 8.255, 17.526], [3.541, 3.305, 12.722], [3.967, 5.602, 18.708], [9.76, 5.071, 14.412], [7.379, 0.592, 18.541], [9.067, 2.864, 22.868], [2.072, 0.422, 22.818], [0.325, 1.714, 22.446], [0.328, 0.461, 20.862], [9.197, 2.928, 17.218], [9.08, 9.552, 21.348], [9.078, 0.424, 22.819], [0.324, 3.187, 21.059], [3.826, 6.963, 22.444], [8.136, 4.745, 16.679], [3.337, 4.99, 16.937], [5.575, 8.113, 22.871], [7.336, 5.094, 18.595], [5.571, 0.422, 22.804], [2.064, 8.566, 17.309], [7.333, 0.456, 20.861], [2.076, 4.3, 21.34], [9.13, 4.306, 19.25], [3.299, 2.308, 18.221], [2.207, 7.515, 15.71], [5.163, 0.202, 15.524], [5.536, 9.767, 19.232], [9.071, 4.298, 21.342], [7.312, 5.709, 20.862], [0.177, 5.571, 18.752], [3.891, 0.556, 18.686], [1.114, 1.565, 16.37], [5.568, 4.302, 21.344], [2.078, 2.865, 22.868], [0.265, 4.49, 17.041], [2.076, 8.115, 22.87], [0.298, 9.543, 17.015], [2.079, 10.033, 19.09], [7.498, 2.665, 18.289], [7.33, 8.433, 21.059], [9.021, 0.902, 17.418], [5.571, 5.671, 22.822], [9.161, 9.781, 19.25], [3.814, 0.454, 20.856], [8.749, 6.672, 18.635], [5.576, 9.544, 21.341], [5.568, 2.863, 22.868], [0.68, 7.391, 18.235], [3.827, 8.429, 21.051], [5.333, 8.685, 15.638], [3.82, 1.713, 22.438], [1.925, 3.279, 17.154], [3.823, 3.177, 21.043], [5.517, 4.414, 19.252], [7.325, 6.962, 22.446], [0.328, 8.433, 21.049], [0.33, 5.71, 20.857], [7.318, 3.183, 21.049], [0.245, 0.481, 18.563], [0.328, 6.966, 22.44], [2.077, 9.551, 21.342], [3.83, 5.706, 20.86], [5.521, 8.407, 17.588], [7.402, 9.172, 17.49], [3.656, 7.552, 18.266], [7.321, 1.716, 22.44], [9.081, 8.113, 22.871], [2.076, 4.721, 19.155], [5.947, 6.483, 17.854], [5.719, 8.081, 11.319], [0.793, 4.254, 13.452], [1.468, 9.649, 13.851], [8.946, 7.162, 15.88], [7.138, 5.658, 14.539], [5.693, 0.847, 17.332], [0.191, 0.741, 14.637], [8.496, 1.44, 12.668], [8.786, 2.419, 15.21], [2.32, 3.61, 15.049], [3.787, 6.343, 15.263]]}, "structure_after_r2SCAN": {"cell_angstrom": [10.5, 10.5, 28.0], "elements": "Si Si O O O Si O Si Si O O Si O O Si O O O O O O Si O O Si Si Si Si O O O Si O O O O Si O Si O O O O O Si O O O Si O O Si O Si O O Si O O O Si O Si O O O O O Si O Si O O O O Hf O Hf O Hf O O Hf O Hf Hf O O Hf O O O Hf O Hf O Hf O O O Hf O Hf O Hf Hf O Hf O O O O O O O O O O O O Hf O O O O Hf Hf O O Hf O O O Hf Hf Hf O Hf O O Hf O O O Sn Sn O O O O Bi O O O Bi", "tags": "01101100010001111011011010111101100111011111110010010011101000001100010021211111222212222112121221111122111221211121212122121212122221222111221111111111111", "positions_angstrom": [[5.265, 9.789, 6.184], [7.471, 5.833, 9.244], [0.255, 2.576, 18.444], [4.364, 3.748, 6.589], [8.53, 5.276, 10.352], [3.572, 3.114, 14.234], [2.082, 4.79, 7.24], [4.171, 7.804, 8.198], [0.012, 1.104, 6.911], [4.927, 9.92, 11.261], [4.382, 6.175, 7.917], [0.307, 8.926, 5.92], [2.952, 1.602, 7.394], [8.448, 0.261, 10.409], [8.78, 9.272, 10.988], [6.686, 0.976, 14.536], [6.974, 3.383, 13.367], [5.263, 8.869, 7.562], [9.51, 2.746, 10.513], [10.04, 9.434, 11.996], [6.665, 4.502, 8.71], [2.692, 6.73, 12.238], [1.785, 2.915, 9.152], [0.81, 10.486, 6.023], [1.091, 9.164, 12.38], [8.231, 9.89, 6.157], [8.474, 5.808, 15.266], [6.114, 4.639, 13.795], [3.8, 1.578, 14.582], [2.156, 9.782, 11.338], [0.596, 0.721, 8.409], [7.714, 2.09, 13.994], [0.643, 2.405, 13.307], [3.448, 6.298, 5.548], [4.139, 8.991, 5.258], [7.509, 8.647, 11.807], [3.504, 9.806, 10.503], [5.349, 5.255, 12.496], [2.056, 1.378, 8.727], [3.105, 5.64, 11.112], [9.232, 8.315, 9.751], [2.316, 5.776, 13.549], [6.348, 6.856, 9.9], [4.876, 4.05, 14.724], [9.87, 4.326, 10.299], [6.979, 2.464, 10.574], [1.498, 8.148, 5.129], [10.365, 4.466, 8.716], [8.356, 1.75, 11.038], [6.758, 9.815, 5.498], [2.825, 8.132, 7.339], [6.03, 3.297, 9.585], [8.307, 6.558, 8.009], [2.994, 7.885, 5.732], [3.853, 8.301, 9.734], [3.152, 0.529, 9.544], [4.136, 4.511, 11.652], [8.932, 0.849, 6.548], [4.067, 7.602, 12.519], [9.318, 9.075, 5.23], [3.603, 5.219, 6.809], [0.397, 2.699, 6.801], [4.455, 2.186, 7.196], [5.073, 0.924, 6.359], [4.77, 3.841, 10.399], [0.347, 4.775, 11.514], [5.297, 2.321, 8.595], [10.45, 8.149, 7.338], [1.056, 3.74, 7.91], [1.353, 7.577, 12.086], [9.045, 8.014, 8.168], [8.076, 9.159, 7.59], [1.984, 5.825, 22.726], [3.549, 10.056, 16.932], [8.98, 5.825, 22.723], [9.125, 8.385, 17.431], [3.441, 3.411, 12.631], [3.875, 5.755, 18.629], [9.647, 5.198, 14.334], [7.296, 0.714, 18.465], [8.973, 3.015, 22.782], [1.979, 0.574, 22.732], [0.231, 1.866, 22.36], [0.235, 0.613, 20.776], [9.09, 3.073, 17.185], [8.986, 9.704, 21.263], [8.985, 0.576, 22.734], [0.23, 3.339, 20.974], [3.732, 7.114, 22.358], [8.023, 4.886, 16.597], [3.263, 5.125, 16.854], [5.482, 8.264, 22.785], [7.234, 5.269, 18.513], [5.477, 0.574, 22.719], [1.982, 8.691, 17.217], [7.24, 0.607, 20.776], [1.983, 4.452, 21.255], [9.025, 4.444, 19.146], [3.239, 2.442, 18.137], [2.18, 7.65, 15.624], [5.075, 0.332, 15.434], [5.449, 9.913, 19.154], [8.977, 4.45, 21.256], [7.218, 5.861, 20.776], [0.089, 5.708, 18.667], [3.803, 0.685, 18.6], [1.073, 1.645, 16.346], [5.475, 4.454, 21.259], [1.984, 3.017, 22.783], [0.18, 4.614, 16.964], [1.982, 8.267, 22.784], [0.213, 9.669, 16.914], [1.992, 10.164, 19.0], [7.391, 2.765, 18.232], [7.236, 8.585, 20.973], [8.945, 1.042, 17.339], [5.477, 5.822, 22.737], [9.075, 9.921, 19.162], [3.72, 0.605, 20.771], [8.667, 6.818, 18.56], [5.483, 9.696, 21.255], [5.474, 3.015, 22.783], [0.589, 7.516, 18.125], [3.733, 8.581, 20.966], [5.271, 8.816, 15.544], [3.727, 1.865, 22.352], [1.843, 3.4, 17.086], [3.729, 3.329, 20.958], [5.425, 4.579, 19.173], [7.231, 7.114, 22.36], [0.235, 8.585, 20.963], [0.236, 5.862, 20.771], [7.224, 3.335, 20.964], [0.165, 0.62, 18.467], [0.235, 7.118, 22.354], [1.984, 9.703, 21.257], [3.736, 5.858, 20.774], [5.433, 8.562, 17.495], [7.316, 9.297, 17.414], [3.563, 7.695, 18.199], [7.228, 1.868, 22.354], [8.987, 8.265, 22.786], [1.988, 4.856, 19.069], [5.846, 6.636, 17.759], [5.69, 8.076, 11.326], [0.695, 4.34, 13.432], [1.411, 9.78, 13.816], [8.827, 7.292, 15.794], [7.019, 5.801, 14.445], [5.609, 0.958, 17.243], [0.114, 0.835, 14.613], [8.446, 1.518, 12.656], [8.727, 2.557, 15.168], [2.252, 3.693, 14.994], [3.739, 6.443, 15.183]]}, "run_times": ["melt and quench of 2 cells with the learned potential PET-MAD, 64 runs (155 atoms): 1,879 to 5,284 s each on 4 vCPUs (AMD EPYC, Intel Xeon).", "r²SCAN relaxation, 128 runs (155 atoms): 81 to 1,087 s each on 16 vCPUs (AMD EPYC, Intel Xeon).", "HSE06 single point, 4 runs (155 atoms): 502 to 830 s each on 16 vCPUs (AMD EPYC, Intel Xeon)."]}